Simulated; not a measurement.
{"material": "In₀.₀₆₂₅Al₀.₂₅Ga₀.₆₈₇₅N/In₀.₃₁₂₅Al₀.₆₈₇₅N on GaN(0001)", "family": "junctions of wurtzite nitrides and oxides", "design": {"substrate": "GaN", "face": "0001", "first": "In0.0625Al0.25Ga0.6875N", "second": "In0.3125Al0.6875N"}, "junction": "In₀.₀₆₂₅Al₀.₂₅Ga₀.₆₈₇₅N/In₀.₃₁₂₅Al₀.₆₈₇₅N on GaN(0001)", "substrate": "GaN", "face": "0001", "method": "VASP 6.6.1, with our DFT code for larger cells. Each layer is strained to the substrate's lattice and relaxed in r²SCAN+rVV10. Its band edges are HSE06's, plus the shift that spin–orbit coupling gives the valence edge in r²SCAN. A superlattice of the two, relaxed in r²SCAN, lines them up. An alloy's conduction edge is the centre of its lowest unfolded valley. For the second layer, our DFT code then relaxed the small cell and several random ones of 256 atoms in r²SCAN+rVV10, under the same strain, and calculated their levels in HSE06. The random cells' mean edges take the place of the small cell's. They are lined up with that cell by the mean potential at their atoms. The two programs' energies are matched at the small cell's highest filled and lowest empty levels, and our DFT code's unfolded weights are scaled to match VASP's in the small cell. The superlattice, the spin–orbit shift and the structures that are shown are the small cell's.", "check_against_measurements": {"summary": "Against ten measured wurtzite junctions, all with GaN or ZnO as one side, changes in the barrier for holes were worse than predicting none. That comes from ScAlN on GaN, which missed a second-hand value (Jin et al., 2020, as quoted by Lonergan et al., 2026) by 0.79 eV. Our DFT code gives the same barrier within 0.01, and the cause is unchecked. Scandium was left out of these rules after that was seen. The other nine missed by 0.07 on average, where their measured barriers average only 0.11 and none is over 0.25, so they miss the bar too. Of four barriers for electrons, two came out at about half the measured value, and one at over twice it. Larger barriers are unchecked, and the gaps weren't scored.", "properties": {"barrier for electrons": {"bar": "missed, with only four measured junctions against the six needed, which were 0.18 eV off on barriers that average 0.33", "least_change_taken_as_resolved": "0.35 eV"}, "barrier for holes": {"bar": "missed, with an error in a change of 0.25 eV, or 0.09 without one junction with scandium, where predicting no change has 0.17 and the bar is half of that", "least_change_taken_as_resolved": "0.35 eV"}}, "failed": {"barrier for holes, counting one junction with scandium, which was then left out of the family": "an error in a change of 0.25 eV, against a bar of 0.09 and 0.17 for predicting no change"}}, "limits": "The atoms are at rest and the interfaces abrupt. Each layer is taken as coherent and uniform, whether or not it could be grown so. This method's gaps are mostly too small, by up to about 0.3 eV in cubic III–V compounds, 0.5 in cubic II–VI ones and 0.9 in ZnO, so it can close a narrow gap that is really open. On this polar face the layers' polarisation gives them fields. The barriers are the steps at the interfaces, without those. In the second layer, the small cell lines indium up in a chain, which tends to lift and split its top valence levels. That is why the edges are from larger cells. The splitting and the structures that are shown, the superlattice's too, have the chain, and aren't the random alloy's. The random cells' standard errors are only from the scatter between them, and their edges aren't known to have converged with their size. In the second layer, the highest level of some random cells is a tail state with little of Γ's weight, and their band itself lies lower. The alloy of the first layer has only its small cell. An alloy's small cell can split its top valence bands without any strain, which lifts its valence edge. The small cell also mixes the valleys, so the conduction edge can lie 0.3 eV or more above the cell's lowest level, and is then uncertain by about 0.1. The line-up is the mean over two cuts of the alloy's cell, of which the first is shown. The check against measurements was made without the larger cells, so it doesn't test that step.", "definition": "A barrier is the step in energy that a carrier meets in passing from the first layer into the second, as the mean of the superlattice's two interfaces. For electrons it is the second layer's conduction edge less the first's, and for holes the first layer's valence edge less the second's.", "barriers_eV": {"HSE06": {"electrons": -0.29, "holes": 0.018}, "HSE06 with spin–orbit coupling": {"electrons": -0.29, "holes": 0.021}}, "alignment_as_calculated": "of type II, with electrons in the second layer and holes in the first, whose edges lie 3.18 eV apart, though its smaller barrier is near enough to zero for the method's error to change the type", "fields_along_0001_in_the_superlattices_layers_MV_per_cm": [1.3, -0.9], "first_layer": {"material": "In0.0625Al0.25Ga0.6875N", "cell": "one special quasirandom structure of 32 atoms", "unstrained_a_by_Vegards_law_A": 3.184, "mean_strain_in_plane_percent": -0.06, "strain_along_growth_axis_percent": 0.21, "mean_tensile_stress_in_plane_GPa": -0.1, "mean_bond_lengths_A": {"Al–N": 1.899, "Ga–N": 1.951, "In–N": 2.093}, "band_gap_eV": {"HSE06": 3.474, "HSE06 with spin–orbit coupling": 3.473}, "HSE06_valleys_above_conduction_edge_eV": {"Γ": [0.0], "U": [1.99, 1.99, 1.99], "K": [2.71], "M": [2.88, 2.92, 2.88]}, "r2SCAN_splitting_of_top_two_valence_bands_by_strain_and_the_cells_low_symmetry_eV": 0.025, "structure_before_relaxing": {"cell_A": [[6.364, 0.0, 0.0], [-3.182, 5.511, 0.0], [0.0, 0.0, 10.328]], "symbols": ["Al", "N", "Ga", "N", "Ga", "N", "In", "N", "Ga", "N", "Ga", "N", "Al", "N", "Ga", "N", "Ga", "N", "Ga", "N", "Ga", "N", "Al", "N", "Ga", "N", "Ga", "N", "Al", "N", "Ga", "N"], "positions_A": [[0.0, 1.837, 1.291], [0.0, 1.837, 3.227], [1.591, 0.919, 3.873], [1.591, 0.919, 0.645], [0.0, 1.837, 6.455], [0.0, 1.837, 8.391], [1.591, 0.919, 9.037], [1.591, 0.919, 5.809], [-1.591, 4.593, 1.291], [-1.591, 4.593, 3.227], [0.0, 3.674, 3.873], [0.0, 3.674, 0.645], [-1.591, 4.593, 6.455], [-1.591, 4.593, 8.391], [0.0, 3.674, 9.037], [0.0, 3.674, 5.809], [3.182, 1.837, 1.291], [3.182, 1.837, 3.227], [4.773, 0.919, 3.873], [4.773, 0.919, 0.645], [3.182, 1.837, 6.455], [3.182, 1.837, 8.391], [4.773, 0.919, 9.037], [4.773, 0.919, 5.809], [1.591, 4.593, 1.291], [1.591, 4.593, 3.227], [3.182, 3.674, 3.873], [3.182, 3.674, 0.645], [1.591, 4.593, 6.455], [1.591, 4.593, 8.391], [3.182, 3.674, 9.037], [3.182, 3.674, 5.809]]}, "structure_after_relaxing": {"cell_A": [[6.364, 0.0, 0.0], [-3.182, 5.511, 0.0], [0.0, 0.0, 10.346]], "symbols": ["Al", "N", "Ga", "N", "Ga", "N", "In", "N", "Ga", "N", "Ga", "N", "Al", "N", "Ga", "N", "Ga", "N", "Ga", "N", "Ga", "N", "Al", "N", "Ga", "N", "Ga", "N", "Al", "N", "Ga", "N"], "positions_A": [[-0.018, 1.843, 1.314], [-0.015, 1.848, 3.212], [1.581, 0.926, 3.873], [1.557, 0.937, 0.837], [-0.017, 1.845, 6.441], [-0.126, 1.868, 8.373], [1.59, 0.908, 9.066], [1.588, 0.882, 5.846], [-1.589, 4.574, 1.331], [-1.594, 4.584, 3.274], [0.008, 3.676, 3.888], [-0.003, 3.634, 0.659], [-1.589, 4.574, 6.419], [-1.586, 4.482, 8.292], [-0.008, 3.67, 9.029], [0.013, 3.716, 5.845], [3.204, 1.845, 1.316], [3.189, 1.846, 3.267], [4.776, 0.913, 3.88], [4.811, 0.942, 0.61], [3.199, 1.841, 6.439], [3.311, 1.864, 8.378], [4.777, 0.924, 9.034], [4.775, 0.867, 5.821], [1.592, 4.599, 1.266], [1.59, 4.595, 3.22], [3.169, 3.682, 3.9], [3.188, 3.676, 0.634], [1.589, 4.595, 6.466], [1.589, 4.636, 8.384], [3.192, 3.674, 9.014], [3.169, 3.718, 5.855]]}}, "second_layer": {"material": "In0.3125Al0.6875N", "cell": "one special quasirandom structure of 32 atoms, and 12 random cells of 256 for its edges", "unstrained_a_by_Vegards_law_A": 3.24, "mean_strain_in_plane_percent": -1.79, "strain_along_growth_axis_percent": 1.56, "mean_tensile_stress_in_plane_GPa": -6.6, "mean_bond_lengths_A": {"Al–N": 1.904, "In–N": 2.098}, "band_gap_eV": {"HSE06": 3.202, "HSE06 with spin–orbit coupling": 3.204}, "standard_errors_of_the_random_cells_mean_eV": {"valence_edge": 0.03, "conduction_edge": 0.014, "gap": 0.041}, "small_cells_HSE06_valleys_above_its_own_conduction_edge_eV": {"Γ": [0.0], "U": [1.99, 1.97, 1.98], "K": [2.48], "M": [2.93, 2.83, 2.87]}, "small_cells_r2SCAN_splitting_of_top_two_valence_bands_by_strain_and_its_low_symmetry_eV": 0.048, "small_cells_own_highest_level_above_the_valence_edge_eV": 0.285, "structure_before_relaxing": {"cell_A": [[6.364, 0.0, 0.0], [-3.182, 5.511, 0.0], [0.0, 0.0, 10.517]], "symbols": ["In", "N", "Al", "N", "In", "N", "Al", "N", "In", "N", "Al", "N", "Al", "N", "Al", "N", "Al", "N", "In", "N", "Al", "N", "Al", "N", "In", "N", "Al", "N", "Al", "N", "Al", "N"], "positions_A": [[0.0, 1.837, 1.315], [0.0, 1.837, 3.287], [1.591, 0.919, 3.944], [1.591, 0.919, 0.657], [0.0, 1.837, 6.573], [0.0, 1.837, 8.545], [1.591, 0.919, 9.203], [1.591, 0.919, 5.916], [-1.591, 4.593, 1.315], [-1.591, 4.593, 3.287], [0.0, 3.674, 3.944], [0.0, 3.674, 0.657], [-1.591, 4.593, 6.573], [-1.591, 4.593, 8.545], [0.0, 3.674, 9.203], [0.0, 3.674, 5.916], [3.182, 1.837, 1.315], [3.182, 1.837, 3.287], [4.773, 0.919, 3.944], [4.773, 0.919, 0.657], [3.182, 1.837, 6.573], [3.182, 1.837, 8.545], [4.773, 0.919, 9.203], [4.773, 0.919, 5.916], [1.591, 4.593, 1.315], [1.591, 4.593, 3.287], [3.182, 3.674, 3.944], [3.182, 3.674, 0.657], [1.591, 4.593, 6.573], [1.591, 4.593, 8.545], [3.182, 3.674, 9.203], [3.182, 3.674, 5.916]]}, "structure_after_relaxing": {"cell_A": [[6.364, 0.0, 0.0], [-3.182, 5.511, 0.0], [0.0, 0.0, 10.566]], "symbols": ["In", "N", "Al", "N", "In", "N", "Al", "N", "In", "N", "Al", "N", "Al", "N", "Al", "N", "Al", "N", "In", "N", "Al", "N", "Al", "N", "In", "N", "Al", "N", "Al", "N", "Al", "N"], "positions_A": [[0.009, 1.85, 1.301], [0.125, 1.922, 3.47], [1.629, 0.939, 4.003], [1.72, 0.966, 0.509], [0.05, 1.833, 6.659], [-0.001, 1.821, 8.774], [1.614, 0.907, 9.206], [1.754, 0.856, 5.891], [-1.614, 4.586, 1.371], [-1.599, 4.587, 3.526], [0.012, 3.693, 4.078], [-0.025, 3.708, 0.419], [-1.575, 4.604, 6.581], [-1.602, 4.602, 8.51], [-0.013, 3.692, 9.158], [0.016, 3.816, 5.956], [3.161, 1.853, 1.224], [3.048, 1.931, 3.179], [4.719, 0.939, 4.03], [4.633, 0.986, 0.528], [3.177, 1.831, 6.654], [3.162, 1.834, 8.541], [4.733, 0.914, 9.197], [4.655, 0.846, 6.135], [1.605, 4.571, 1.31], [1.595, 4.445, 3.44], [3.168, 3.646, 4.045], [3.195, 3.531, 0.451], [1.594, 4.579, 6.652], [1.594, 4.582, 8.562], [3.185, 3.658, 9.139], [3.186, 3.655, 5.988]]}}, "superlattice_before_relaxing": {"cell_A": [[6.364, 0.0, 0.0], [-3.182, 5.511, 0.0], [0.0, 0.0, 31.367]], "symbols": ["Al", "N", "Ga", "N", "Ga", "N", "In", "N", "Ga", "N", "Ga", "N", "Al", "N", "Ga", "N", "Ga", "N", "Ga", "N", "Ga", "N", "Al", "N", "Ga", "N", "Ga", "N", "Al", "N", "Ga", "N", "Al", "N", "Ga", "N", "Ga", "N", "Ga", "N", "Ga", "N", "Ga", "N", "Ga", "N", "Ga", "N", "In", "N", "Al", "N", "In", "N", "Al", "N", "In", "N", "Al", "N", "Al", "N", "Al", "N", "Al", "N", "In", "N", "Al", "N", "Al", "N", "In", "N", "Al", "N", "Al", "N", "Al", "N", "In", "N", "Al", "N", "In", "N", "Al", "N", "Al", "N", "In", "N", "In", "N", "Al", "N"], "positions_A": [[-0.018, 1.843, 1.314], [-0.015, 1.848, 3.212], [1.581, 0.926, 3.873], [1.557, 0.937, 0.837], [-0.017, 1.845, 6.441], [-0.126, 1.868, 8.373], [1.59, 0.908, 9.066], [1.588, 0.882, 5.846], [-1.589, 4.574, 1.331], [-1.594, 4.584, 3.274], [0.008, 3.676, 3.888], [-0.003, 3.634, 0.659], [-1.589, 4.574, 6.419], [-1.586, 4.482, 8.292], [-0.008, 3.67, 9.029], [0.013, 3.716, 5.845], [3.204, 1.845, 1.316], [3.189, 1.846, 3.267], [4.776, 0.913, 3.88], [4.811, 0.942, 0.61], [3.199, 1.841, 6.439], [3.311, 1.864, 8.378], [4.777, 0.924, 9.034], [4.775, 0.867, 5.821], [1.592, 4.599, 1.266], [1.59, 4.595, 3.22], [3.169, 3.682, 3.9], [3.188, 3.676, 0.634], [1.589, 4.595, 6.466], [1.589, 4.636, 8.384], [3.192, 3.674, 9.014], [3.169, 3.718, 5.855], [-0.018, 1.843, 11.659], [-0.015, 1.848, 13.557], [1.581, 0.926, 14.219], [1.557, 0.937, 11.183], [-1.589, 4.574, 11.677], [-1.594, 4.584, 13.62], [0.008, 3.676, 14.233], [-0.003, 3.634, 11.005], [3.204, 1.845, 11.661], [3.189, 1.846, 13.613], [4.776, 0.913, 14.225], [4.811, 0.942, 10.956], [1.592, 4.599, 11.611], [1.59, 4.595, 13.565], [3.169, 3.682, 14.245], [3.188, 3.676, 10.979], [0.009, 1.85, 16.819], [0.125, 1.922, 18.988], [1.629, 0.939, 19.521], [1.72, 0.966, 16.028], [0.05, 1.833, 22.177], [-0.001, 1.821, 24.292], [1.614, 0.907, 24.725], [1.754, 0.856, 21.41], [-1.614, 4.586, 16.89], [-1.599, 4.587, 19.045], [0.012, 3.693, 19.597], [-0.025, 3.708, 15.937], [-1.575, 4.604, 22.099], [-1.602, 4.602, 24.028], [-0.013, 3.692, 24.676], [0.016, 3.816, 21.474], [3.161, 1.853, 16.742], [3.048, 1.931, 18.698], [4.719, 0.939, 19.548], [4.633, 0.986, 16.046], [3.177, 1.831, 22.172], [3.162, 1.834, 24.059], [4.733, 0.914, 24.715], [4.655, 0.846, 21.654], [1.605, 4.571, 16.828], [1.595, 4.445, 18.958], [3.168, 3.646, 19.564], [3.195, 3.531, 15.97], [1.594, 4.579, 22.17], [1.594, 4.582, 24.081], [3.185, 3.658, 24.658], [3.186, 3.655, 21.506], [0.009, 1.85, 27.385], [0.125, 1.922, 29.554], [1.629, 0.939, 30.087], [1.72, 0.966, 26.593], [-1.614, 4.586, 27.455], [-1.599, 4.587, 29.61], [0.012, 3.693, 30.162], [-0.025, 3.708, 26.503], [3.161, 1.853, 27.308], [3.048, 1.931, 29.263], [4.719, 0.939, 30.114], [4.633, 0.986, 26.612], [1.605, 4.571, 27.394], [1.595, 4.445, 29.524], [3.168, 3.646, 30.13], [3.195, 3.531, 26.536]]}, "superlattice_after_relaxing": {"cell_A": [[6.364, 0.0, 0.0], [-3.182, 5.511, 0.0], [0.0, 0.0, 31.367]], "symbols": ["Al", "N", "Ga", "N", "Ga", "N", "In", "N", "Ga", "N", "Ga", "N", "Al", "N", "Ga", "N", "Ga", "N", "Ga", "N", "Ga", "N", "Al", "N", "Ga", "N", "Ga", "N", "Al", "N", "Ga", "N", "Al", "N", "Ga", "N", "Ga", "N", "Ga", "N", "Ga", "N", "Ga", "N", "Ga", "N", "Ga", "N", "In", "N", "Al", "N", "In", "N", "Al", "N", "In", "N", "Al", "N", "Al", "N", "Al", "N", "Al", "N", "In", "N", "Al", "N", "Al", "N", "In", "N", "Al", "N", "Al", "N", "Al", "N", "In", "N", "Al", "N", "In", "N", "Al", "N", "Al", "N", "In", "N", "In", "N", "Al", "N"], "positions_A": [[0.028, 1.848, 1.32], [0.028, 1.846, 3.208], [1.593, 0.916, 3.894], [1.574, 0.957, 0.627], [-0.015, 1.847, 6.414], [-0.126, 1.871, 8.337], [1.592, 0.911, 9.016], [1.595, 0.876, 5.845], [-1.59, 4.6, 1.265], [-1.586, 4.597, 3.222], [0.011, 3.678, 3.869], [0.004, 3.632, 0.663], [-1.582, 4.57, 6.409], [-1.581, 4.478, 8.269], [-0.001, 3.67, 9.0], [0.013, 3.718, 5.819], [3.169, 1.847, 1.349], [3.179, 1.846, 3.281], [4.794, 0.916, 3.843], [4.811, 0.945, 0.849], [3.212, 1.841, 6.412], [3.316, 1.865, 8.341], [4.781, 0.921, 8.991], [4.784, 0.869, 5.785], [1.602, 4.568, 1.308], [1.604, 4.58, 3.239], [3.19, 3.686, 3.892], [3.188, 3.652, 0.61], [1.595, 4.596, 6.43], [1.59, 4.635, 8.34], [3.191, 3.675, 8.974], [3.182, 3.72, 5.836], [-0.021, 1.833, 11.608], [-0.023, 1.826, 13.499], [1.592, 0.928, 14.146], [1.554, 0.937, 11.123], [-1.597, 4.577, 11.614], [-1.606, 4.589, 13.548], [-0.005, 3.667, 14.121], [0.0, 3.632, 10.97], [3.206, 1.838, 11.591], [3.191, 1.837, 13.52], [4.757, 0.93, 14.197], [4.813, 0.936, 10.899], [1.596, 4.604, 11.576], [1.597, 4.605, 13.533], [3.179, 3.657, 14.171], [3.182, 3.675, 10.928], [0.017, 1.842, 16.927], [0.121, 1.916, 19.077], [1.626, 0.928, 19.58], [1.71, 0.983, 16.087], [0.048, 1.831, 22.207], [-0.007, 1.822, 24.318], [1.612, 0.908, 24.738], [1.753, 0.851, 21.459], [-1.598, 4.592, 16.926], [-1.601, 4.582, 19.09], [0.005, 3.693, 19.653], [-0.013, 3.671, 16.008], [-1.581, 4.601, 22.137], [-1.61, 4.603, 24.055], [-0.019, 3.696, 24.687], [0.011, 3.817, 21.523], [3.156, 1.849, 16.815], [3.038, 1.922, 18.759], [4.708, 0.932, 19.6], [4.646, 0.996, 16.149], [3.174, 1.832, 22.207], [3.156, 1.839, 24.085], [4.724, 0.914, 24.727], [4.651, 0.845, 21.7], [1.594, 4.572, 16.895], [1.588, 4.439, 19.021], [3.164, 3.643, 19.608], [3.189, 3.53, 16.092], [1.592, 4.577, 22.203], [1.591, 4.582, 24.106], [3.179, 3.66, 24.683], [3.184, 3.653, 21.543], [0.001, 1.852, 27.347], [0.119, 1.928, 29.491], [1.6, 0.962, 30.083], [1.722, 0.969, 26.597], [-1.614, 4.597, 27.463], [-1.594, 4.605, 29.616], [0.005, 3.671, 30.145], [-0.031, 3.721, 26.507], [3.154, 1.855, 27.317], [3.04, 1.929, 29.269], [4.733, 0.962, 30.105], [4.618, 0.987, 26.616], [1.594, 4.579, 27.402], [1.58, 4.46, 29.532], [3.165, 3.655, 30.086], [3.189, 3.538, 26.56]]}, "run_times": ["r²SCAN+rVV10 relaxation of the 32-atom cell in our DFT code (32 atoms): 37 s on 16 vCPUs (Intel Xeon).", "HSE06 levels of the 32-atom cell in our DFT code (32 atoms): 17 s on 16 vCPUs (AMD EPYC).", "r²SCAN+rVV10 relaxation of a random cell of 256 atoms in our DFT code, 12 runs (256 atoms): 102 to 631 s each on 32 vCPUs (AMD EPYC, Intel Xeon).", "HSE06 levels of a random cell of 256 atoms in our DFT code, 6 runs (256 atoms): 110 to 306 s each on 32 vCPUs (AMD EPYC, Intel Xeon).", "HSE06 levels of a random cell of 256 atoms in our DFT code, 6 runs (256 atoms): 15 to 17 s each on one H100."]}